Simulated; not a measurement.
{"formula": "Ag2InGa", "space_group": "R-3m", "property": "electric field gradients and quadrupole couplings", "method": {"name": "r²SCAN", "program": "dft", "known_error": "In our tests on 74 crystals, 83 quadrupole couplings of various elements lay typically 10% from the measured ones, and within 25% four times in five, though small ones can be far off."}, "notes": ["The gradients are for atoms at rest. Vzz is the tensor's principal value of largest size. A coupling is the size of eQVzz/h, for the isotope's tabulated quadrupole moment Q (Stone, IAEA, INDC(NDS)-0833, 2021).", "Spin–orbit coupling is left out, which can move the gradients at and beside In. In our tests it moved some heavy elements' by next to nothing, and Bi's in Bi₂Se₃ by over half."], "caution": "Some of these results are doubtful; see the notes after them.", "values": {"sites": {"Ag": {"Vzz_1e21_V_per_m2": -1.99, "asymmetry": 0.0}, "In": {"Vzz_1e21_V_per_m2": -5.57, "asymmetry": 0.0, "isotope": "115In", "quadrupole_coupling_size_MHz": 104, "highest_NQR_line_MHz": 17.3}, "Ga": {"Vzz_1e21_V_per_m2": -6.15, "asymmetry": 0.0, "Vzz_axis": "along c", "isotope": "69Ga", "quadrupole_coupling_size_MHz": 25.4, "highest_NQR_line_MHz": 12.7}}}, "structure": {"cell": {"a": 3.106, "c": 27.215}, "sites": [["Ag", "6c", 0, 0, 0.2447], ["In", "3a", 0, 0, 0], ["Ga", "3b", 0, 0, 0.5]], "relaxed_in": "r²SCAN", "starting_structure": "a calculated one from the Alexandria database"}, "ground_state": {"method": "r²SCAN", "program": "dft", "energy_above_hull_meV_per_atom": 90, "magnetic_order": "none"}, "notes_on_the_results": {"notes": ["By Löwdin's projections, Ga's p orbital along the axis of Vzz holds 0.94 electrons, and the two across it 0.65 each on average. These counts move charge from anions to cations, so they compare only between sites with like neighbours, and to about 0.03 electron. In our tests such counts followed large changes of a gradient, but not always those of about 10%.", "At Ag and In, a coarser mesh of k-points may change the gradient by up to a quarter, or by 0.04 × 10²¹ V/m² where it is small."]}, "run_times": {"this_property": ["r²SCAN single point with electric field gradients (4 atoms, 16,000 k-points): 24 s on 16 vCPUs (Intel Xeon).", "r²SCAN single point with electric field gradients (4 atoms, 5,292 k-points): 47 s on 4 vCPUs (Intel Xeon).", "r²SCAN single point (4 atoms, 2,646 k-points): 34 s on 4 vCPUs (Intel Xeon).", "Together these used 12 vCPU-minutes."]}}